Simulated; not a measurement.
{"formula": "BaSr2Pt", "space_group": "Cmcm", "property": "orbital make-up of the electronic states", "method": {"name": "r²SCAN+rVV10, with Löwdin's projections of the states", "program": "our DFT code", "known_error": "In our tests on 61 crystals, our DFT code and VASP agreed within 0.05 eV on a centre and 1 point on a share nine times in ten, but another choice of orbitals often changes a share by 10 to 60% of itself, and typically moves a centre by 0.1 eV, or by 0.3 for an early metal's d and 0.7 for a metal's p."}, "notes": ["Our DFT code projects the states on free atoms' orbitals, made orthogonal by Löwdin's method, and our own script averages over energy, so counts and shares are approximate.", "A shell's centre is the mean energy of the middle 80% of its filled states, over all its element's atoms, and its marks are the means around their 10% and 90% points. Its count includes its share of the bonds, so a formally empty shell has one too.", "Energies are from the Fermi level, and states are counted down to −12 eV, or −17 for Ba 5p. A shell may have gaps between its marks, so its centre is a mean and needn't be a level. Weight in a distant band can pull a mark far out, and the centre too.", "Densities of states are of both spins, and are converged to about 5%, except beside narrow peaks and in dips. Those at the Fermi level are averaged over about 0.1 eV, so beside a steep edge they take in its tail.", "The rest of the states lies in shells that aren't named, such as most elements' outer s, or in no orbital, as between the atoms. Most metals' empty p shells aren't projected on, so their neighbours' counts and shares take in part of that weight.", "The empty d shells of Ba and Sr are projected on for the shares, and not for the counts.", "The d shells of Ba and Sr are wide enough to take in part of the neighbours' states, so their weight at the Fermi level can be too high.", "These states are calculated without spin–orbit coupling, which would split Ba 5p and Pt 5d."], "caution": "The crystal's structure or ground state is in some doubt; see the notes after the results.", "values": {"filled_shells": {"Ba 5p": {"electrons_per_atom": 6.0, "centre_eV": -14.21, "lower_mark_eV": -14.3, "upper_mark_eV": -14.1}, "Pt 5d": {"electrons_per_atom": 9.5, "centre_eV": -2.94, "lower_mark_eV": -3.2, "upper_mark_eV": -2.8}}, "states_at_the_fermi_level_per_eV_per_atom": 0.52, "mean_states_per_eV_per_atom_in_ranges_from_the_fermi_level": {"−1.5 to 0 eV": 0.57, "−0.3 to 0 eV": 0.55, "0 to 0.3 eV": 0.62, "0 to 1.5 eV": 1.19}, "shares_at_the_fermi_level_percent": {"Sr 4d": 43, "Ba 5d": 31, "Pt 5d": 3, "the rest": 22}, "states_at_the_fermi_level_per_eV_per_atom_of_its_element": {"Ba 5d": 0.66, "Sr 4d": 0.45, "Pt 5d": 0.065}}, "structure": {"cell": {"a": 4.315, "b": 14.434, "c": 10.138}, "sites": [["Ba", "4c", 0, 0.0844, 0.25], ["Sr", "8f", 0, 0.3452, 0.0721], ["Pt", "4c", 0, 0.7404, 0.25]], "relaxed_in": "r²SCAN+rVV10", "starting_structure": "a calculated one from the Alexandria database"}, "ground_state": {"method": "r²SCAN+rVV10", "program": "our DFT code", "energy_above_hull_meV_per_atom": 35, "magnetic_order": "none"}, "notes_on_the_results": {"notes": ["Within 1.5 eV of the Fermi level the density of states, per eV and atom and averaged over about 0.1 eV, is highest (1.69) at +0.65 eV. Within 1.5 eV of the Fermi level it is lowest (0.43) at the lower end of that range.", "The remaining notes are on the crystal's structure and ground state.", "Another structure of this formula, one from Alexandria in space group Cc, lies 14 meV per atom below the crystal."]}, "run_times": {"this_property": ["Our DFT code, r²SCAN+rVV10 single point with density of states, 2 runs (8 atoms, 324 k-points, 1,792-point k-mesh for the density of states): 1.8 min each on 16 vCPUs (Intel Xeon).", "Of these, the runs added for the analysis of the shells (methods run: r²SCAN+rVV10) used 29 vCPU-minutes.", "Of these, the runs added for the analysis of the Fermi level (methods run: r²SCAN+rVV10) used 29 vCPU-minutes.", "A calculation may also rest on runs that weren't added for it."]}}